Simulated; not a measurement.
{"formula": "LiNO3·3H2O", "space_group": "Cmcm", "property": "surface energy and band edges", "of": {"face": "(1 1 2)", "termination": "O (out of NO3H), with H at 0.65 Å, NO2H (out of NO3H) at 1.09 Å and H at 1.25 Å beneath it as cut"}, "method": {"name": "r²SCAN+rVV10 on a slab, with HSE06 for the band edges that are marked so", "program": "dft", "known_error": "In our tests on ten faces, ionisation energies were on average 0.4 eV off in HSE06 and 0.8 in r²SCAN, and up to 1.1 and 1.7 too low (MgO), and seven faces' affinities 0.3 and 0.4 eV off on average, and up to 0.9 and 1.2; the surface energy is untested."}, "notes": ["The band edges are the crystal's own, and leave out the face's states in the gap.", "Layers, chains or molecules can stay where the learned potential left them, with forces under the limit, so the outer atoms' moves are unsure.", "The cut isn't flat, but goes round some atoms.", "The cut breaks 6.5 Li–O (2.05 to 2.15 Å) bonds per nm², besides 4.4 H···O (2.05 Å) hydrogen bonds, for the two new faces together.", "The slab is bare and stoichiometric. A learned potential (PET-OMat) chose its cut and starting positions, from which r²SCAN+rVV10 relaxed it, with its middle held. A reconstruction may have been missed.", "The remaining notes are on the crystal's structure and ground state.", "The gap in r²SCAN+rVV10 is typically 20 to 30% too narrow, by our tests."], "caution": "Some of these results are doubtful; see the notes after them.", "structure": {"cell": {"a": 6.492, "b": 12.566, "c": 5.933}, "sites": [["Li", "4a", 0, 0, 0], ["N", "4c", 0, 0.2161, 0.25], ["H", "8f", 0, 0.3056, 0.6195], ["H", "8g", 0.186, 0.5408, 0.25], ["H", "8g", 0.2041, 0.4171, 0.25], ["O", "4c", 0, 0.3168, 0.25], ["O", "4c", 0, 0.6476, 0.25], ["O", "8f", 0, 0.1684, 0.066], ["O", "8g", 0.2152, 0.982, 0.25]], "relaxed_in": "r²SCAN+rVV10", "starting_structure": "a measured one from the Crystallography Open Database", "slab": {"atoms": 168, "thickness_A": 15.8, "surface_cell": {"a": 7.07, "b": 13.02, "gamma": 94.9}}}, "values": {"surface_energy_J_per_m2": 0.27, "ionisation_energy_eV": 7.11, "electron_affinity_eV": 3.17, "ionisation_energy_hse06_eV": 8.13, "electron_affinity_hse06_eV": 2.67, "gap_at_face_eV": 3.69, "filled_surface_states_above_valence_top_eV": 0.25, "tensile_surface_stress_averaged_over_directions_N_per_m": 0.2, "outer_atoms_move_out_from_slab_middle_A": {"O": -0.7}}, "ground_state": {"method": "r²SCAN+rVV10", "program": "dft", "energy_above_hull_meV_per_atom": 1, "magnetic_order": "none"}, "notes_on_the_results": {"notes": ["Relaxing moves H atoms by up to 1.1 Å, so the values are of a face that has rearranged, and may no longer end as it was cut.", "The remaining notes are on the crystal's structure and ground state.", "Its volume ends 7% smaller than in the measured structure from which it began. The calculation leaves out thermal and zero-point expansion."]}, "run_times": {"this_property": ["The learned potential PET-OMat, first guess at the structure, which DFT may not use (28 atoms): 17 s on 4 vCPUs (AMD EPYC).", "The learned potential PET-OMat, screening and relaxations of candidate slabs, 4 runs: from 5.5 min (at most 128 atoms, 1 face) to 24 min (at most 128 atoms, 12 faces) on 16 vCPUs (AMD EPYC), summing to 48 min.", "r²SCAN+rVV10 relaxation in a fixed cell, 8 runs (cell with vacuum): from 24 s (56 atoms, 9 k-points, 11 steps) to 68 s (168 atoms, 6 k-points, 7 steps) on 16 vCPUs (AMD EPYC), summing to 5.9 min.", "r²SCAN+rVV10 single point, 13 runs: from 7 s (56 atoms, 30 k-points) to 40 s (168 atoms, 6 k-points, cell with vacuum) on 16 vCPUs (AMD EPYC), summing to 3.6 min.", "r²SCAN+rVV10 single point, 2 runs (28 atoms, 60 k-points): 11 to 14 s each on 4 vCPUs (AMD EPYC).", "r²SCAN+rVV10 single point with band energies, 4 runs (cell with vacuum): from 34 s (84 atoms, 12 k-points, bands at 22 k-points) to 63 s (168 atoms, 6 k-points, bands at 17 k-points) on 16 vCPUs (AMD EPYC), summing to 3.1 min.", "r²SCAN+rVV10 single point with band energies, 2 runs (28 atoms, 36 k-points, bands at 1 k-point): 7 to 9 s each on 4 vCPUs (AMD EPYC).", "HSE06 single point with band energies (28 atoms, 36 k-points, bands at 2 k-points): 18 s on 16 vCPUs (Intel Xeon).", "HSE06 single point, 4 runs (cell with vacuum): from 34 s (56 atoms, 6 k-points) to 69 s (112 atoms, 4 k-points) on 16 vCPUs, summing to 3.3 min.", "Together these used 17 vCPU-hours.", "These runs were for 4 cuts of its faces together."]}}